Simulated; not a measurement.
{"material": "amorphous Ga₀.₇Hf₀.₃O₁.₂N₀.₃ on GaN", "family": "amorphous insulators on GaN and silicon carbide", "design": {"channel": "GaN", "host": "Ga", "guest": "Hf", "share": 0.3, "nitrogen": 0.2}, "what": "one periodic stack of amorphous Ga₀.₇Hf₀.₃O₁.₂N₀.₃ and GaN(0001), with two interfaces", "formula": "Ga155Hf15H18N137O66", "method": "Quenched from the melt with the learned potential PET-MAD, and partly relaxed in r²SCAN with the channel's inner planes held. The barriers use this stack's line-up, HSE06 edges for the channel, and dielectric-dependent PBE0 edges for the vibrating glass. The channel is two mirrored halves, whose backs are capped with hydrogen and face each other across a gap.", "check_against_measurements": {"summary": "Barriers for holes were compared with 18 photoemission values from three groups, mostly of simple oxides on GaN. A change of insulator within one group's values was 0.63 eV off, against 1.03 eV for predicting no change, but among the metal oxides alone it was hardly better than predicting no change. Barriers for electrons failed the same check (1.6 eV off, no better than no change), and oxynitrides, the interface's own dipole and the other properties are unchecked.", "properties": {"barrier for holes": {"bar": "missed, with an error in a change of 0.63 eV, where 0.5 was allowed and predicting no change gives 1.03", "least_change_taken_as_resolved": "0.65 eV"}}, "failed": {"barrier for electrons": "an error in a change of 1.63 eV, against a bar of 0.50 and 1.60 for predicting no change"}}, "known_limit": "Against 12 measured cases on GaN and SiC, ten of this method's conduction edges were within about 0.8 eV, as often high as low. MgO's was about 3 eV too low, and that of an oxide of Al and Ti 1.5 eV too high. So a change in the barrier for electrons between insulators was no better than predicting none.", "caveats": ["By our own rule, a cell is partly crystallised if its cations' strongest Bragg peak is over half a perfect crystal's. Glassy ones have 0.15 to 0.4 of it, and some lie between.", "The hybrid's gaps of these glasses can miss those of real films by about 2 eV either way. Silica's is 9.9 eV against a measured 8.9 (Afanas'ev and Stesmans, 2000), and MgO's barriers on GaN are 2.3 eV for holes and 0.1 for electrons, against a measured 1.2 and 2.8 (Supardan and colleagues, 2019)."], "against_photoemission": "This very pair wasn't compared. In the check's Ga₂O₃ on GaN, the insulator's conduction edge over the channel's valence edge is 0.38 eV below one group's measured value, and the barrier for holes is within 0.1 eV of one group's measured value. Nitrogen moves the valence edge, and this design may miss by another amount.", "quench_ps": 14.1, "partly_crystallised": false, "strongest_bragg_peak_of_the_cations": 0.298, "barriers_ev": {"electrons": 0.602, "holes": 0.553}, "r2scan_gap_at_one_k_point_ev": 2.188, "largest_force_left_ev_angstrom": 0.06, "structure_from_learned_potential": {"lattice_angstrom": [[9.567, 5.524, 0.0], [-9.567, 5.524, 0.0], [0.0, 0.0, 46.718]], "sites_fractional": [["Ga", 0.0014, 0.5002, 0.6006], ["Ga", 0.1687, 0.8325, 0.6016], ["Ga", 0.0015, 0.0001, 0.6019], ["Ga", 0.1653, 0.3284, 0.5993], ["Ga", 0.3315, 0.6622, 0.5995], ["Ga", 0.3384, 0.1634, 0.6026], ["Ga", 0.4994, 0.4954, 0.5994], ["Ga", 0.6666, 0.8294, 0.599], ["Ga", 0.5007, 0.9946, 0.6024], ["Ga", 0.6648, 0.3273, 0.6007], ["Ga", 0.8347, 0.6688, 0.6004], ["Ga", 0.8344, 0.167, 0.5992], ["N", 0.1658, 0.665, 0.5863], ["N", 0.3366, 0.9966, 0.5876], ["N", 0.1705, 0.1638, 0.5874], ["N", 0.3317, 0.4951, 0.586], ["N", 0.4989, 0.8306, 0.5866], ["N", 0.5024, 0.3305, 0.5864], ["N", 0.6672, 0.6625, 0.586], ["N", 0.8343, 0.9995, 0.5869], ["N", 0.6648, 0.1622, 0.5873], ["N", 0.8316, 0.4978, 0.588], ["N", 0.0009, 0.8337, 0.587], ["N", 0.001, 0.3337, 0.5864], ["Ga", 0.1666, 0.6669, 0.545], ["Ga", 0.334, 0.9996, 0.5458], ["Ga", 0.1677, 0.1659, 0.5455], ["Ga", 0.3332, 0.4996, 0.5446], ["Ga", 0.4996, 0.8335, 0.545], ["Ga", 0.5, 0.3326, 0.545], ["Ga", 0.6668, 0.6658, 0.5446], ["Ga", 0.834, 0.9998, 0.545], ["Ga", 0.6656, 0.1657, 0.5452], ["Ga", 0.8329, 0.4998, 0.5455], ["Ga", 0.0004, 0.8336, 0.5454], ["Ga", 0.0005, 0.334, 0.5447], ["N", 0.0, 0.5, 0.5313], ["N", 0.1667, 0.8333, 0.5313], ["N", 0.0, 0.0, 0.5313], ["N", 0.1667, 0.3333, 0.5313], ["N", 0.3333, 0.6667, 0.5313], ["N", 0.3333, 0.1667, 0.5313], ["N", 0.5, 0.5, 0.5313], ["N", 0.6667, 0.8333, 0.5313], ["N", 0.5, 0.0, 0.5313], ["N", 0.6667, 0.3333, 0.5313], ["N", 0.8333, 0.6667, 0.5313], ["N", 0.8333, 0.1667, 0.5313], ["Ga", 0.0, 0.5, 0.4894], ["Ga", 0.1667, 0.8333, 0.4894], ["Ga", 0.0, 0.0, 0.4894], ["Ga", 0.1667, 0.3333, 0.4894], ["Ga", 0.3333, 0.6667, 0.4894], ["Ga", 0.3333, 0.1667, 0.4894], ["Ga", 0.5, 0.5, 0.4894], ["Ga", 0.6667, 0.8333, 0.4894], ["Ga", 0.5, 0.0, 0.4894], ["Ga", 0.6667, 0.3333, 0.4894], ["Ga", 0.8333, 0.6667, 0.4894], ["Ga", 0.8333, 0.1667, 0.4894], ["N", 0.1667, 0.6667, 0.4757], ["N", 0.3333, 1.0, 0.4757], ["N", 0.1667, 0.1667, 0.4757], ["N", 0.3333, 0.5, 0.4757], ["N", 0.5, 0.8333, 0.4757], ["N", 0.5, 0.3333, 0.4757], ["N", 0.6667, 0.6667, 0.4757], ["N", 0.8333, 1.0, 0.4757], ["N", 0.6667, 0.1667, 0.4757], ["N", 0.8333, 0.5, 0.4757], ["N", 0.0, 0.8333, 0.4757], ["N", 1.0, 0.3333, 0.4757], ["Ga", 0.1667, 0.6667, 0.4338], ["Ga", 0.3333, 1.0, 0.4338], ["Ga", 0.1667, 0.1667, 0.4338], ["Ga", 0.3333, 0.5, 0.4338], ["Ga", 0.5, 0.8333, 0.4338], ["Ga", 0.5, 0.3333, 0.4338], ["Ga", 0.6667, 0.6667, 0.4338], ["Ga", 0.8333, 1.0, 0.4338], ["Ga", 0.6667, 0.1667, 0.4338], ["Ga", 0.8333, 0.5, 0.4338], ["Ga", 0.0, 0.8333, 0.4338], ["Ga", 1.0, 0.3333, 0.4338], ["N", 0.0, 0.5, 0.4201], ["N", 0.1667, 0.8333, 0.4201], ["N", 0.0, 0.0, 0.4201], ["N", 0.1667, 0.3333, 0.4201], ["N", 0.3333, 0.6667, 0.4201], ["N", 0.3333, 0.1667, 0.4201], ["N", 0.5, 0.5, 0.4201], ["N", 0.6667, 0.8333, 0.4201], ["N", 0.5, 0.0, 0.4201], ["N", 0.6667, 0.3333, 0.4201], ["N", 0.8333, 0.6667, 0.4201], ["N", 0.8333, 0.1667, 0.4201], ["Ga", 0.0, 0.5, 0.3782], ["Ga", 0.1667, 0.8333, 0.3782], ["Ga", 0.0, 0.0, 0.3782], ["Ga", 0.1667, 0.3333, 0.3782], ["Ga", 0.3333, 0.6667, 0.3782], ["Ga", 0.3333, 0.1667, 0.3782], ["Ga", 0.5, 0.5, 0.3782], ["Ga", 0.6667, 0.8333, 0.3782], ["Ga", 0.5, 0.0, 0.3782], ["Ga", 0.6667, 0.3333, 0.3782], ["Ga", 0.8333, 0.6667, 0.3782], ["Ga", 0.8333, 0.1667, 0.3782], ["N", 0.1667, 0.6667, 0.3645], ["N", 0.3333, 1.0, 0.3645], ["N", 0.1667, 0.1667, 0.3645], ["N", 0.3333, 0.5, 0.3645], ["N", 0.5, 0.8333, 0.3645], ["N", 0.5, 0.3333, 0.3645], ["N", 0.6667, 0.6667, 0.3645], ["N", 0.8333, 1.0, 0.3645], ["N", 0.6667, 0.1667, 0.3645], ["N", 0.8333, 0.5, 0.3645], ["N", 0.0, 0.8333, 0.3645], ["N", 1.0, 0.3333, 0.3645], ["H", 0.3333, 1.0, 0.3427], ["H", 0.1667, 0.1667, 0.3427], ["H", 0.3333, 0.5, 0.3427], ["H", 0.5, 0.8333, 0.3427], ["H", 0.6667, 0.6667, 0.3427], ["H", 0.6667, 0.1667, 0.3427], ["H", 0.8333, 0.5, 0.3427], ["H", 0.0, 0.8333, 0.3427], ["H", 1.0, 0.3333, 0.3427], ["Ga", 0.0034, 0.5019, 0.0016], ["Ga", 0.1673, 0.8403, 0.0015], ["Ga", 0.9995, 0.001, 0.0002], ["Ga", 0.1647, 0.3345, 0.0015], ["Ga", 0.336, 0.6702, 0.0028], ["Ga", 0.3323, 0.1655, 0.9996], ["Ga", 0.5036, 0.5012, 0.0004], ["Ga", 0.6698, 0.8342, 0.0007], ["Ga", 0.5059, 0.0036, 0.0005], ["Ga", 0.6709, 0.3338, 0.9993], ["Ga", 0.833, 0.6658, 0.0017], ["Ga", 0.8362, 0.1666, 0.9991], ["N", 0.1686, 0.672, 0.0146], ["N", 0.338, 0.0034, 0.0136], ["N", 0.1664, 0.1676, 0.0138], ["N", 0.3351, 0.5005, 0.0136], ["N", 0.5042, 0.8361, 0.0146], ["N", 0.5017, 0.3324, 0.0125], ["N", 0.6665, 0.6667, 0.0144], ["N", 0.8346, 0.0007, 0.0141], ["N", 0.6712, 0.1695, 0.0138], ["N", 0.8346, 0.4999, 0.0143], ["N", 0.9983, 0.8347, 0.0141], ["N", 0.9999, 0.3335, 0.0144], ["Ga", 0.1665, 0.6673, 0.0562], ["Ga", 0.3344, 0.0007, 0.0556], ["Ga", 0.1665, 0.1665, 0.0556], ["Ga", 0.3338, 0.4998, 0.0558], ["Ga", 0.5012, 0.8344, 0.056], ["Ga", 0.5006, 0.333, 0.0551], ["Ga", 0.6666, 0.6669, 0.056], ["Ga", 0.8337, 0.0004, 0.0557], ["Ga", 0.6678, 0.1674, 0.0554], ["Ga", 0.8332, 0.4995, 0.0559], ["Ga", 0.9996, 0.8336, 0.0559], ["Ga", 0.9994, 0.3328, 0.0559], ["N", 0.0, 0.5, 0.0693], ["N", 0.1667, 0.8333, 0.0693], ["N", 0.0, 0.0, 0.0693], ["N", 0.1667, 0.3333, 0.0693], ["N", 0.3333, 0.6667, 0.0693], ["N", 0.3333, 0.1667, 0.0693], ["N", 0.5, 0.5, 0.0693], ["N", 0.6667, 0.8333, 0.0693], ["N", 0.5, 0.0, 0.0693], ["N", 0.6667, 0.3333, 0.0693], ["N", 0.8333, 0.6667, 0.0693], ["N", 0.8333, 0.1667, 0.0693], ["Ga", 0.0, 0.5, 0.1112], ["Ga", 0.1667, 0.8333, 0.1112], ["Ga", 0.0, 0.0, 0.1112], ["Ga", 0.1667, 0.3333, 0.1112], ["Ga", 0.3333, 0.6667, 0.1112], ["Ga", 0.3333, 0.1667, 0.1112], ["Ga", 0.5, 0.5, 0.1112], ["Ga", 0.6667, 0.8333, 0.1112], ["Ga", 0.5, 0.0, 0.1112], ["Ga", 0.6667, 0.3333, 0.1112], ["Ga", 0.8333, 0.6667, 0.1112], ["Ga", 0.8333, 0.1667, 0.1112], ["N", 0.1667, 0.6667, 0.1249], ["N", 0.3333, 1.0, 0.1249], ["N", 0.1667, 0.1667, 0.1249], ["N", 0.3333, 0.5, 0.1249], ["N", 0.5, 0.8333, 0.1249], ["N", 0.5, 0.3333, 0.1249], ["N", 0.6667, 0.6667, 0.1249], ["N", 0.8333, 1.0, 0.1249], ["N", 0.6667, 0.1667, 0.1249], ["N", 0.8333, 0.5, 0.1249], ["N", 0.0, 0.8333, 0.1249], ["N", 1.0, 0.3333, 0.1249], ["Ga", 0.1667, 0.6667, 0.1668], ["Ga", 0.3333, 1.0, 0.1668], ["Ga", 0.1667, 0.1667, 0.1668], ["Ga", 0.3333, 0.5, 0.1668], ["Ga", 0.5, 0.8333, 0.1668], ["Ga", 0.5, 0.3333, 0.1668], ["Ga", 0.6667, 0.6667, 0.1668], ["Ga", 0.8333, 1.0, 0.1668], ["Ga", 0.6667, 0.1667, 0.1668], ["Ga", 0.8333, 0.5, 0.1668], ["Ga", 0.0, 0.8333, 0.1668], ["Ga", 1.0, 0.3333, 0.1668], ["N", 0.0, 0.5, 0.1805], ["N", 0.1667, 0.8333, 0.1805], ["N", 0.0, 0.0, 0.1805], ["N", 0.1667, 0.3333, 0.1805], ["N", 0.3333, 0.6667, 0.1805], ["N", 0.3333, 0.1667, 0.1805], ["N", 0.5, 0.5, 0.1805], ["N", 0.6667, 0.8333, 0.1805], ["N", 0.5, 0.0, 0.1805], ["N", 0.6667, 0.3333, 0.1805], ["N", 0.8333, 0.6667, 0.1805], ["N", 0.8333, 0.1667, 0.1805], ["Ga", 0.0, 0.5, 0.2224], ["Ga", 0.1667, 0.8333, 0.2224], ["Ga", 0.0, 0.0, 0.2224], ["Ga", 0.1667, 0.3333, 0.2224], ["Ga", 0.3333, 0.6667, 0.2224], ["Ga", 0.3333, 0.1667, 0.2224], ["Ga", 0.5, 0.5, 0.2224], ["Ga", 0.6667, 0.8333, 0.2224], ["Ga", 0.5, 0.0, 0.2224], ["Ga", 0.6667, 0.3333, 0.2224], ["Ga", 0.8333, 0.6667, 0.2224], ["Ga", 0.8333, 0.1667, 0.2224], ["N", 0.1667, 0.6667, 0.2361], ["N", 0.3333, 1.0, 0.2361], ["N", 0.1667, 0.1667, 0.2361], ["N", 0.3333, 0.5, 0.2361], ["N", 0.5, 0.8333, 0.2361], ["N", 0.5, 0.3333, 0.2361], ["N", 0.6667, 0.6667, 0.2361], ["N", 0.8333, 1.0, 0.2361], ["N", 0.6667, 0.1667, 0.2361], ["N", 0.8333, 0.5, 0.2361], ["N", 0.0, 0.8333, 0.2361], ["N", 1.0, 0.3333, 0.2361], ["H", 0.3333, 1.0, 0.2579], ["H", 0.1667, 0.1667, 0.2579], ["H", 0.3333, 0.5, 0.2579], ["H", 0.5, 0.8333, 0.2579], ["H", 0.6667, 0.6667, 0.2579], ["H", 0.6667, 0.1667, 0.2579], ["H", 0.8333, 0.5, 0.2579], ["H", 0.0, 0.8333, 0.2579], ["H", 1.0, 0.3333, 0.2579], ["O", 0.7995, 0.9765, 0.903], ["Ga", 0.0662, 0.8472, 0.7899], ["O", 0.8513, 0.3052, 0.9146], ["O", 0.5416, 0.1103, 0.6999], ["O", 0.8913, 0.8357, 0.6993], ["O", 0.2105, 0.1865, 0.9132], ["N", 0.3561, 0.6607, 0.7493], ["Ga", 0.5069, 0.8383, 0.947], ["Ga", 0.3151, 0.6232, 0.7103], ["O", 0.5395, 0.0099, 0.9612], ["Ga", 0.2969, 0.1713, 0.7664], ["Ga", 0.947, 0.6074, 0.8382], ["Hf", 0.4701, 0.7025, 0.8248], ["O", 0.6742, 0.3147, 0.6424], ["O", 0.4243, 0.8195, 0.856], ["Ga", 0.7684, 0.2637, 0.8305], ["Ga", 0.9548, 0.4522, 0.8894], ["Hf", 0.864, 0.8666, 0.874], ["O", 0.9182, 0.8718, 0.8116], ["O", 0.1579, 0.328, 0.6403], ["Ga", 0.2908, 0.4751, 0.7657], ["O", 0.3825, 0.2492, 0.6931], ["Ga", 0.3634, 0.1067, 0.8273], ["O", 0.8486, 0.1936, 0.6389], ["O", 0.0999, 0.262, 0.8112], ["Hf", 0.6879, 0.1491, 0.6671], ["Ga", 0.8424, 0.4957, 0.7785], ["Hf", 0.5561, 0.2058, 0.8753], ["O", 0.2297, 0.7471, 0.9137], ["O", 0.2813, 0.2942, 0.8591], ["Hf", 0.1693, 0.674, 0.6632], ["O", 0.8562, 0.4206, 0.8549], ["O", 0.1227, 0.533, 0.7001], ["Hf", 0.3029, 0.6329, 0.8907], ["O", 0.4879, 0.7903, 0.9089], ["O", 0.6559, 0.4933, 0.6797], ["Ga", 0.0041, 0.3487, 0.9408], ["N", 0.67, 0.8288, 0.9592], ["Ga", 0.4957, 0.801, 0.658], ["O", 0.3002, 0.1614, 0.9605], ["O", 0.9066, 0.7918, 0.7582], ["O", 0.304, 0.3283, 0.748], ["Ga", 0.8351, 0.9961, 0.9431], ["Ga", 0.852, 0.5084, 0.9454], ["O", 0.2455, 0.9268, 0.8153], ["Hf", 0.0232, 0.8611, 0.6631], ["Ga", 0.0229, 0.0718, 0.8133], ["O", 0.8008, 0.6326, 0.9625], ["Hf", 0.802, 0.8727, 0.7774], ["O", 0.3931, 0.117, 0.7431], ["Ga", 0.9625, 0.4174, 0.7233], ["O", 0.3051, 0.7059, 0.8067], ["O", 0.6939, 0.1222, 0.8566], ["Hf", 0.8268, 0.4926, 0.6656], ["O", 0.1687, 0.9313, 0.6991], ["O", 0.1579, 0.8483, 0.9616], ["N", 0.9499, 0.5602, 0.7443], ["O", 0.1267, 0.0405, 0.782], ["Hf", 0.9911, 0.1624, 0.6624], ["Ga", 0.751, 0.8799, 0.702], ["O", 0.4098, 0.5762, 0.8591], ["O", 0.1667, 0.8198, 0.7546], ["Ga", 0.644, 0.6427, 0.6585], ["O", 0.3841, 0.1685, 0.6399], ["O", 0.5846, 0.092, 0.9067], ["O", 0.6038, 0.7857, 0.7918], ["O", 0.8555, 0.687, 0.8593], ["Ga", 0.0792, 0.7552, 0.8945], ["O", 0.34, 0.485, 0.6926], ["N", 0.0033, 0.0106, 0.6425], ["O", 0.5839, 0.237, 0.8293], ["Ga", 0.2818, 0.3378, 0.8212], ["Hf", 0.3171, 0.343, 0.9396], ["N", 0.4856, 0.4846, 0.6402], ["Hf", 0.0076, 0.7623, 0.726], ["O", 0.5428, 0.9847, 0.6428], ["Ga", 0.2682, 0.3092, 0.7085], ["O", 0.1167, 0.4618, 0.9048], ["Ga", 0.1899, 0.0961, 0.8779], ["N", 0.9093, 0.5794, 0.9081], ["Ga", 0.3506, 0.073, 0.704], ["Ga", 0.1417, 0.001, 0.9384], ["O", 0.8323, 0.2427, 0.7422], ["Ga", 0.5754, 0.359, 0.8], ["Ga", 0.9517, 0.2631, 0.7756], ["O", 0.8617, 0.3361, 0.7983], ["O", 0.6995, 0.8686, 0.7399], ["Hf", 0.6216, 0.9458, 0.8802], ["N", 0.8512, 0.1659, 0.9581], ["O", 0.3803, 0.5092, 0.8025], ["O", 0.7247, 0.6998, 0.9065], ["O", 0.5876, 0.7359, 0.6868], ["N", 0.325, 0.6502, 0.6403], ["N", 0.3543, 0.0887, 0.8671], ["N", 0.1189, 0.6699, 0.8624], ["Ga", 0.6949, 0.1771, 0.9396], ["O", 0.9969, 0.5172, 0.6405], ["O", 0.5543, 0.996, 0.7633], ["Ga", 0.4909, 0.3322, 0.6592], ["O", 0.647, 0.7981, 0.6375], ["O", 0.3673, 0.4938, 0.9102], ["O", 0.6828, 0.8402, 0.854], ["O", 0.6992, 0.3341, 0.9591], ["N", 0.0663, 0.9164, 0.9013], ["O", 0.5044, 0.5013, 0.9598], ["Ga", 0.2527, 0.7888, 0.8359], ["Ga", 0.3227, 0.4855, 0.6522], ["N", 0.3793, 0.2514, 0.8028], ["N", 0.0193, 0.6561, 0.8015], ["Hf", 0.1497, 0.6397, 0.7707], ["O", 0.6475, 0.3276, 0.7664], ["O", 0.9853, 0.664, 0.6861], ["O", 0.831, 0.6787, 0.642], ["O", 0.1643, 0.3485, 0.9605], ["O", 0.8252, 0.3425, 0.6905], ["N", 0.5741, 0.3971, 0.8861], ["O", 0.7864, 0.0494, 0.6852], ["O", 0.359, 0.7801, 0.6883], ["O", 0.0869, 0.2042, 0.6993], ["O", 0.3382, 0.702, 0.9634], ["Hf", 0.617, 0.1654, 0.7422], ["Ga", 0.4309, 0.4356, 0.878], ["O", 0.0261, 0.0396, 0.8545], ["Ga", 0.5253, 0.8229, 0.7565], ["N", 0.1027, 0.4309, 0.7619], ["Ga", 0.1718, 0.6924, 0.95], ["Ga", 0.7478, 0.559, 0.8891], ["O", 0.9905, 0.9923, 0.9596], ["O", 0.8826, 0.075, 0.7861], ["Ga", 0.6664, 0.6652, 0.9439], ["N", 0.1625, 0.8269, 0.6416], ["N", 0.0172, 0.5149, 0.961], ["O", 0.7325, 0.5237, 0.8053]]}, "structure_after_r2scan": {"lattice_angstrom": [[9.567, 5.524, 0.0], [-9.567, 5.524, 0.0], [0.0, 0.0, 46.718]], "sites_fractional": [["Ga", 1.0, 0.5, 0.6005], ["Ga", 0.1664, 0.8322, 0.6017], ["Ga", 0.0003, 0.0001, 0.6018], ["Ga", 0.1635, 0.3278, 0.5993], ["Ga", 0.3294, 0.6617, 0.5994], ["Ga", 0.3393, 0.164, 0.6023], ["Ga", 0.4967, 0.4948, 0.5994], ["Ga", 0.6647, 0.8288, 0.5988], ["Ga", 0.4994, 0.994, 0.602], ["Ga", 0.6644, 0.3267, 0.6005], ["Ga", 0.832, 0.6675, 0.6002], ["Ga", 0.8326, 0.166, 0.5988], ["N", 0.1642, 0.665, 0.5862], ["N", 0.3351, 0.9962, 0.5876], ["N", 0.1703, 0.164, 0.5875], ["N", 0.3296, 0.4947, 0.5859], ["N", 0.4973, 0.8298, 0.5863], ["N", 0.5024, 0.3313, 0.5863], ["N", 0.6651, 0.6617, 0.5859], ["N", 0.8329, 0.9987, 0.5867], ["N", 0.6634, 0.1613, 0.5869], ["N", 0.8309, 0.4979, 0.5878], ["N", 0.9986, 0.8329, 0.5871], ["N", 0.9995, 0.3335, 0.5864], ["Ga", 0.1663, 0.667, 0.545], ["Ga", 0.3338, 0.9995, 0.5458], ["Ga", 0.1677, 0.166, 0.5455], ["Ga", 0.3329, 0.4995, 0.5446], ["Ga", 0.4994, 0.8334, 0.5449], ["Ga", 0.5001, 0.3328, 0.545], ["Ga", 0.6666, 0.6657, 0.5446], ["Ga", 0.8338, 0.9997, 0.545], ["Ga", 0.6654, 0.1655, 0.545], ["Ga", 0.8329, 0.4999, 0.5454], ["Ga", 0.0002, 0.8336, 0.5454], ["Ga", 0.0004, 0.3341, 0.5447], ["N", 0.0, 0.5, 0.5313], ["N", 0.1667, 0.8333, 0.5313], ["N", 0.0, 0.0, 0.5313], ["N", 0.1667, 0.3333, 0.5313], ["N", 0.3333, 0.6667, 0.5313], ["N", 0.3333, 0.1667, 0.5313], ["N", 0.5, 0.5, 0.5313], ["N", 0.6667, 0.8333, 0.5313], ["N", 0.5, 0.0, 0.5313], ["N", 0.6667, 0.3333, 0.5313], ["N", 0.8333, 0.6667, 0.5313], ["N", 0.8333, 0.1667, 0.5313], ["Ga", 0.0, 0.5, 0.4894], ["Ga", 0.1667, 0.8333, 0.4894], ["Ga", 0.0, 0.0, 0.4894], ["Ga", 0.1667, 0.3333, 0.4894], ["Ga", 0.3333, 0.6667, 0.4894], ["Ga", 0.3333, 0.1667, 0.4894], ["Ga", 0.5, 0.5, 0.4894], ["Ga", 0.6667, 0.8333, 0.4894], ["Ga", 0.5, 0.0, 0.4894], ["Ga", 0.6667, 0.3333, 0.4894], ["Ga", 0.8333, 0.6667, 0.4894], ["Ga", 0.8333, 0.1667, 0.4894], ["N", 0.1667, 0.6667, 0.4757], ["N", 0.3333, 1.0, 0.4757], ["N", 0.1667, 0.1667, 0.4757], ["N", 0.3333, 0.5, 0.4757], ["N", 0.5, 0.8333, 0.4757], ["N", 0.5, 0.3333, 0.4757], ["N", 0.6667, 0.6667, 0.4757], ["N", 0.8333, 1.0, 0.4757], ["N", 0.6667, 0.1667, 0.4757], ["N", 0.8333, 0.5, 0.4757], ["N", 0.0, 0.8333, 0.4757], ["N", 1.0, 0.3333, 0.4757], ["Ga", 0.1667, 0.6667, 0.4338], ["Ga", 0.3333, 1.0, 0.4338], ["Ga", 0.1667, 0.1667, 0.4338], ["Ga", 0.3333, 0.5, 0.4338], ["Ga", 0.5, 0.8333, 0.4338], ["Ga", 0.5, 0.3333, 0.4338], ["Ga", 0.6667, 0.6667, 0.4338], ["Ga", 0.8333, 1.0, 0.4338], ["Ga", 0.6667, 0.1667, 0.4338], ["Ga", 0.8333, 0.5, 0.4338], ["Ga", 0.0, 0.8333, 0.4338], ["Ga", 1.0, 0.3333, 0.4338], ["N", 0.0, 0.5, 0.4201], ["N", 0.1667, 0.8333, 0.4201], ["N", 0.0, 0.0, 0.4201], ["N", 0.1667, 0.3333, 0.4201], ["N", 0.3333, 0.6667, 0.4201], ["N", 0.3333, 0.1667, 0.4201], ["N", 0.5, 0.5, 0.4201], ["N", 0.6667, 0.8333, 0.4201], ["N", 0.5, 0.0, 0.4201], ["N", 0.6667, 0.3333, 0.4201], ["N", 0.8333, 0.6667, 0.4201], ["N", 0.8333, 0.1667, 0.4201], ["Ga", 0.0, 0.5, 0.3782], ["Ga", 0.1667, 0.8333, 0.3782], ["Ga", 0.0, 0.0, 0.3782], ["Ga", 0.1667, 0.3333, 0.3782], ["Ga", 0.3333, 0.6667, 0.3782], ["Ga", 0.3333, 0.1667, 0.3782], ["Ga", 0.5, 0.5, 0.3782], ["Ga", 0.6667, 0.8333, 0.3782], ["Ga", 0.5, 0.0, 0.3782], ["Ga", 0.6667, 0.3333, 0.3782], ["Ga", 0.8333, 0.6667, 0.3782], ["Ga", 0.8333, 0.1667, 0.3782], ["N", 0.1667, 0.6667, 0.3645], ["N", 0.3333, 1.0, 0.3645], ["N", 0.1667, 0.1667, 0.3645], ["N", 0.3333, 0.5, 0.3645], ["N", 0.5, 0.8333, 0.3645], ["N", 0.5, 0.3333, 0.3645], ["N", 0.6667, 0.6667, 0.3645], ["N", 0.8333, 1.0, 0.3645], ["N", 0.6667, 0.1667, 0.3645], ["N", 0.8333, 0.5, 0.3645], ["N", 0.0, 0.8333, 0.3645], ["N", 1.0, 0.3333, 0.3645], ["H", 0.3333, 1.0, 0.3427], ["H", 0.1667, 0.1667, 0.3427], ["H", 0.3333, 0.5, 0.3427], ["H", 0.5, 0.8333, 0.3427], ["H", 0.6667, 0.6667, 0.3427], ["H", 0.6667, 0.1667, 0.3427], ["H", 0.8333, 0.5, 0.3427], ["H", 0.0, 0.8333, 0.3427], ["H", 1.0, 0.3333, 0.3427], ["Ga", 0.0022, 0.5031, 0.001], ["Ga", 0.1664, 0.8421, 0.0014], ["Ga", 0.999, 0.0023, 0.9997], ["Ga", 0.1636, 0.3356, 0.0009], ["Ga", 0.3355, 0.6716, 0.0028], ["Ga", 0.3319, 0.1665, 0.9992], ["Ga", 0.5027, 0.5023, 0.0002], ["Ga", 0.6692, 0.836, 0.0005], ["Ga", 0.5056, 0.0052, 0.0001], ["Ga", 0.6701, 0.3353, 0.9987], ["Ga", 0.8323, 0.6667, 0.0011], ["Ga", 0.8359, 0.1695, 0.998], ["N", 0.1676, 0.6731, 0.0145], ["N", 0.3377, 0.0047, 0.0136], ["N", 0.1657, 0.1688, 0.0136], ["N", 0.3343, 0.5015, 0.0136], ["N", 0.5039, 0.8379, 0.0146], ["N", 0.5014, 0.3337, 0.0125], ["N", 0.6662, 0.668, 0.0143], ["N", 0.8347, 0.0036, 0.0137], ["N", 0.6712, 0.1714, 0.0135], ["N", 0.8337, 0.501, 0.0141], ["N", 0.9971, 0.8359, 0.0141], ["N", 0.9994, 0.3351, 0.0141], ["Ga", 0.1663, 0.6674, 0.056], ["Ga", 0.3346, 0.001, 0.0555], ["Ga", 0.1664, 0.1667, 0.0554], ["Ga", 0.3335, 0.4998, 0.0557], ["Ga", 0.5012, 0.8347, 0.056], ["Ga", 0.5005, 0.333, 0.0549], ["Ga", 0.6665, 0.667, 0.0558], ["Ga", 0.8338, 0.001, 0.0553], ["Ga", 0.6679, 0.1677, 0.0551], ["Ga", 0.833, 0.4996, 0.0556], ["Ga", 0.9992, 0.8338, 0.0558], ["Ga", 0.9993, 0.3329, 0.0556], ["N", 0.0, 0.5, 0.0693], ["N", 0.1667, 0.8333, 0.0693], ["N", 0.0, 0.0, 0.0693], ["N", 0.1667, 0.3333, 0.0693], ["N", 0.3333, 0.6667, 0.0693], ["N", 0.3333, 0.1667, 0.0693], ["N", 0.5, 0.5, 0.0693], ["N", 0.6667, 0.8333, 0.0693], ["N", 0.5, 0.0, 0.0693], ["N", 0.6667, 0.3333, 0.0693], ["N", 0.8333, 0.6667, 0.0693], ["N", 0.8333, 0.1667, 0.0693], ["Ga", 0.0, 0.5, 0.1112], ["Ga", 0.1667, 0.8333, 0.1112], ["Ga", 0.0, 0.0, 0.1112], ["Ga", 0.1667, 0.3333, 0.1112], ["Ga", 0.3333, 0.6667, 0.1112], ["Ga", 0.3333, 0.1667, 0.1112], ["Ga", 0.5, 0.5, 0.1112], ["Ga", 0.6667, 0.8333, 0.1112], ["Ga", 0.5, 0.0, 0.1112], ["Ga", 0.6667, 0.3333, 0.1112], ["Ga", 0.8333, 0.6667, 0.1112], ["Ga", 0.8333, 0.1667, 0.1112], ["N", 0.1667, 0.6667, 0.1249], ["N", 0.3333, 1.0, 0.1249], ["N", 0.1667, 0.1667, 0.1249], ["N", 0.3333, 0.5, 0.1249], ["N", 0.5, 0.8333, 0.1249], ["N", 0.5, 0.3333, 0.1249], ["N", 0.6667, 0.6667, 0.1249], ["N", 0.8333, 1.0, 0.1249], ["N", 0.6667, 0.1667, 0.1249], ["N", 0.8333, 0.5, 0.1249], ["N", 0.0, 0.8333, 0.1249], ["N", 1.0, 0.3333, 0.1249], ["Ga", 0.1667, 0.6667, 0.1668], ["Ga", 0.3333, 1.0, 0.1668], ["Ga", 0.1667, 0.1667, 0.1668], ["Ga", 0.3333, 0.5, 0.1668], ["Ga", 0.5, 0.8333, 0.1668], ["Ga", 0.5, 0.3333, 0.1668], ["Ga", 0.6667, 0.6667, 0.1668], ["Ga", 0.8333, 1.0, 0.1668], ["Ga", 0.6667, 0.1667, 0.1668], ["Ga", 0.8333, 0.5, 0.1668], ["Ga", 0.0, 0.8333, 0.1668], ["Ga", 1.0, 0.3333, 0.1668], ["N", 0.0, 0.5, 0.1805], ["N", 0.1667, 0.8333, 0.1805], ["N", 0.0, 0.0, 0.1805], ["N", 0.1667, 0.3333, 0.1805], ["N", 0.3333, 0.6667, 0.1805], ["N", 0.3333, 0.1667, 0.1805], ["N", 0.5, 0.5, 0.1805], ["N", 0.6667, 0.8333, 0.1805], ["N", 0.5, 0.0, 0.1805], ["N", 0.6667, 0.3333, 0.1805], ["N", 0.8333, 0.6667, 0.1805], ["N", 0.8333, 0.1667, 0.1805], ["Ga", 0.0, 0.5, 0.2224], ["Ga", 0.1667, 0.8333, 0.2224], ["Ga", 0.0, 0.0, 0.2224], ["Ga", 0.1667, 0.3333, 0.2224], ["Ga", 0.3333, 0.6667, 0.2224], ["Ga", 0.3333, 0.1667, 0.2224], ["Ga", 0.5, 0.5, 0.2224], ["Ga", 0.6667, 0.8333, 0.2224], ["Ga", 0.5, 0.0, 0.2224], ["Ga", 0.6667, 0.3333, 0.2224], ["Ga", 0.8333, 0.6667, 0.2224], ["Ga", 0.8333, 0.1667, 0.2224], ["N", 0.1667, 0.6667, 0.2361], ["N", 0.3333, 1.0, 0.2361], ["N", 0.1667, 0.1667, 0.2361], ["N", 0.3333, 0.5, 0.2361], ["N", 0.5, 0.8333, 0.2361], ["N", 0.5, 0.3333, 0.2361], ["N", 0.6667, 0.6667, 0.2361], ["N", 0.8333, 1.0, 0.2361], ["N", 0.6667, 0.1667, 0.2361], ["N", 0.8333, 0.5, 0.2361], ["N", 0.0, 0.8333, 0.2361], ["N", 1.0, 0.3333, 0.2361], ["H", 0.3333, 1.0, 0.2579], ["H", 0.1667, 0.1667, 0.2579], ["H", 0.3333, 0.5, 0.2579], ["H", 0.5, 0.8333, 0.2579], ["H", 0.6667, 0.6667, 0.2579], ["H", 0.6667, 0.1667, 0.2579], ["H", 0.8333, 0.5, 0.2579], ["H", 0.0, 0.8333, 0.2579], ["H", 1.0, 0.3333, 0.2579], ["O", 0.7986, 0.9784, 0.9033], ["Ga", 0.057, 0.8469, 0.7898], ["O", 0.8475, 0.3193, 0.9133], ["O", 0.5327, 0.1093, 0.6989], ["O", 0.8802, 0.8305, 0.6989], ["O", 0.2063, 0.1861, 0.9134], ["N", 0.344, 0.655, 0.7494], ["Ga", 0.5057, 0.841, 0.9471], ["Ga", 0.3094, 0.622, 0.7103], ["O", 0.54, 0.013, 0.961], ["Ga", 0.2859, 0.1677, 0.7665], ["Ga", 0.871, 0.5851, 0.8308], ["Hf", 0.4553, 0.7036, 0.8258], ["O", 0.6833, 0.3134, 0.641], ["O", 0.4279, 0.8188, 0.8569], ["Ga", 0.7621, 0.2604, 0.8307], ["Ga", 0.9619, 0.4696, 0.8863], ["Hf", 0.8575, 0.8678, 0.8752], ["O", 0.9082, 0.865, 0.8106], ["O", 0.1519, 0.3252, 0.6402], ["Ga", 0.2797, 0.4704, 0.7662], ["O", 0.3626, 0.2415, 0.6921], ["Ga", 0.349, 0.0926, 0.8281], ["O", 0.8447, 0.1876, 0.6384], ["O", 0.0904, 0.2574, 0.8092], ["Hf", 0.6829, 0.1476, 0.6663], ["Ga", 0.8143, 0.458, 0.7737], ["Hf", 0.5527, 0.2071, 0.8751], ["O", 0.2326, 0.7563, 0.915], ["O", 0.2682, 0.2916, 0.859], ["Hf", 0.1657, 0.6753, 0.6637], ["O", 0.84, 0.4235, 0.853], ["O", 0.1175, 0.5349, 0.7002], ["Hf", 0.2989, 0.6398, 0.8903], ["O", 0.4869, 0.7918, 0.9095], ["O", 0.6475, 0.4831, 0.6789], ["Ga", 0.0032, 0.3561, 0.9387], ["N", 0.6691, 0.8318, 0.9592], ["Ga", 0.4917, 0.7994, 0.6579], ["O", 0.3009, 0.1629, 0.9603], ["O", 0.8909, 0.7834, 0.7579], ["O", 0.295, 0.3255, 0.7481], ["Ga", 0.8334, 0.9993, 0.9431], ["Ga", 0.8512, 0.5102, 0.9441], ["O", 0.2243, 0.9166, 0.8163], ["Hf", 0.015, 0.8583, 0.6631], ["Ga", 0.0118, 0.0663, 0.8133], ["O", 0.8003, 0.6348, 0.962], ["Hf", 0.7884, 0.8669, 0.7777], ["O", 0.3818, 0.1138, 0.7425], ["Ga", 0.96, 0.4105, 0.7235], ["O", 0.287, 0.6958, 0.8063], ["O", 0.6907, 0.1214, 0.8565], ["Hf", 0.8236, 0.4878, 0.6655], ["O", 0.1575, 0.9269, 0.6992], ["O", 0.1552, 0.8511, 0.9618], ["N", 0.9375, 0.5523, 0.7441], ["O", 0.1129, 0.0366, 0.7804], ["Hf", 0.9848, 0.1599, 0.6624], ["Ga", 0.7416, 0.8764, 0.7023], ["O", 0.402, 0.5727, 0.8585], ["O", 0.1535, 0.8112, 0.7543], ["Ga", 0.6385, 0.6396, 0.6583], ["O", 0.3936, 0.1717, 0.6393], ["O", 0.582, 0.0936, 0.9064], ["O", 0.5902, 0.7811, 0.7922], ["O", 0.8342, 0.6822, 0.858], ["Ga", 0.0819, 0.7563, 0.8945], ["O", 0.3312, 0.4817, 0.6927], ["N", 0.0003, 0.01, 0.6423], ["O", 0.5761, 0.2293, 0.8283], ["Ga", 0.2715, 0.3345, 0.8213], ["Hf", 0.3146, 0.3445, 0.9397], ["N", 0.4778, 0.4833, 0.6401], ["Hf", 0.9936, 0.7564, 0.7262], ["O", 0.5388, 0.9826, 0.6422], ["Ga", 0.2554, 0.3064, 0.7091], ["O", 0.1128, 0.4626, 0.9052], ["Ga", 0.1841, 0.0959, 0.878], ["N", 0.9071, 0.5858, 0.9071], ["Ga", 0.3393, 0.0693, 0.7037], ["Ga", 0.1402, 0.0029, 0.9379], ["O", 0.8167, 0.239, 0.7426], ["Ga", 0.5583, 0.3435, 0.8005], ["Ga", 0.9456, 0.2568, 0.776], ["O", 0.8494, 0.3286, 0.7973], ["O", 0.6877, 0.8629, 0.7399], ["Hf", 0.6133, 0.9428, 0.8797], ["N", 0.8509, 0.1715, 0.9568], ["O", 0.3689, 0.504, 0.8023], ["O", 0.7181, 0.7, 0.9067], ["O", 0.5808, 0.7305, 0.6865], ["N", 0.3198, 0.6499, 0.64], ["N", 0.3514, 0.0932, 0.8676], ["N", 0.1275, 0.6515, 0.8663], ["Ga", 0.6963, 0.1837, 0.9383], ["O", 0.9958, 0.5183, 0.6403], ["O", 0.5391, 0.9883, 0.7623], ["Ga", 0.48, 0.3321, 0.6601], ["O", 0.6412, 0.7944, 0.637], ["O", 0.3621, 0.4908, 0.9101], ["O", 0.6864, 0.8468, 0.8539], ["O", 0.6971, 0.337, 0.9587], ["N", 0.0646, 0.916, 0.9005], ["O", 0.5027, 0.5028, 0.9598], ["Ga", 0.1809, 0.7408, 0.8314], ["Ga", 0.3153, 0.4845, 0.6525], ["N", 0.3644, 0.24, 0.8034], ["N", 0.0195, 0.6618, 0.8045], ["Hf", 0.1388, 0.6341, 0.7704], ["O", 0.6264, 0.319, 0.7653], ["O", 0.9776, 0.6612, 0.6861], ["O", 0.8241, 0.6745, 0.6416], ["O", 0.1623, 0.3503, 0.9604], ["O", 0.8236, 0.3385, 0.69], ["N", 0.568, 0.3975, 0.8847], ["O", 0.777, 0.0439, 0.6847], ["O", 0.3564, 0.78, 0.6883], ["O", 0.0734, 0.2061, 0.7002], ["O", 0.3376, 0.7048, 0.9638], ["Hf", 0.6015, 0.1554, 0.7411], ["Ga", 0.4202, 0.4321, 0.8779], ["O", 0.0199, 0.0359, 0.8536], ["Ga", 0.5134, 0.8152, 0.7573], ["N", 0.0901, 0.4238, 0.7602], ["Ga", 0.1708, 0.6955, 0.9506], ["Ga", 0.7409, 0.5591, 0.8897], ["O", 0.9892, 0.9952, 0.9593], ["O", 0.8687, 0.0684, 0.7861], ["Ga", 0.6644, 0.6677, 0.9444], ["N", 0.1557, 0.826, 0.6416], ["N", 0.0153, 0.5181, 0.9605], ["O", 0.7257, 0.5101, 0.8033]]}, "definitions": "The barrier for holes is the channel's valence edge less the insulator's, and that for electrons is the insulator's conduction edge less the channel's. By our own rule, the glass's valence edge passes over one filled level for every 20 anions, which in oxides usually puts it 0.2 to 0.7 eV under the highest, and with nitrogen can put it further. Its conduction edge passes over up to as many empty levels that are spread over fewer than ten atoms.", "run_times": ["r²SCAN and HSE06 on the channel's crystal (4 atoms): 11 s on 16 vCPUs (Intel Xeon).", "melt, quench and vibrations of the glass with PET-MAD, 6 runs (115 atoms): 919 to 2,031 s each on 4 vCPUs (AMD EPYC, Intel Xeon).", "r²SCAN relaxation of the glass in the DFT code, 6 runs (115 atoms): 330 to 796 s each on 16 vCPUs (Intel Xeon).", "levels of the glass in the DFT code, once with HSE06 and twice with dielectric-dependent PBE0, 6 runs (115 atoms): 589 to 948 s each on 16 vCPUs (Intel Xeon).", "melt and quench of the insulator on the channel with PET-MAD, 10 runs (301 atoms): 1,231 to 2,508 s each on 16 vCPUs (AMD EPYC).", "r²SCAN relaxation of the stack in the DFT code, 10 runs (391 atoms): 452 to 1,225 s each on 16 vCPUs (AMD EPYC, Intel Xeon)."]}